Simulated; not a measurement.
{"formula": "La4AsSe3", "space_group": "I4/mmm", "property": "surface energy and work function", "of": {"face": "(0 0 1)", "terminations": ["La2Se2, with La2AsSe at 3.05 Å beneath it as cut", "La2AsSe, with La2Se2 at 3.05 Å beneath it as cut"]}, "method": {"name": "r²SCAN+rVV10 on a slab", "program": "dft", "known_error": "In our r²SCAN tests, work functions were 0.2 eV too low on average and up to 0.7 (37 faces of 16 crystals), and five elements' mean surface energies within 21% of measurement; compounds' are untested."}, "notes": ["The surface stress is rough: in our test on one face of a metal, it went from 0.8 to 1.9 N/m with the mesh and the thickness.", "The cut breaks 8.1 La–Se (3.05 to 3.10 Å) and 2.7 La–As (3.00 Å) bonds per nm², for the two new faces together.", "The slab's two sides differ, so its energy and stress are their means, and any pair of numbers is in the order of the terminations.", "The slab is bare and stoichiometric. A learned potential (PET-OMat) chose its cut and starting positions, from which r²SCAN+rVV10 relaxed it, with its middle held. A reconstruction may have been missed, and no other thickness was tried."], "values": {"mean_surface_energy_J_per_m2": 0.75, "work_function_eV": [2.37, 2.66], "mean_tensile_surface_stress_averaged_over_directions_N_per_m": 1.1, "outer_atoms_move_out_from_slab_middle_A": [{"La": -0.2, "Se": 0.13}, {"Se": 0.09, "La": -0.12, "As": 0.08}]}, "structure": {"cell": {"a": 6.103, "c": 12.201}, "sites": [["La", "4c", 0, 0.5, 0], ["La", "4e", 0, 0, 0.2462], ["As", "2a", 0, 0, 0], ["Se", "2b", 0, 0, 0.5], ["Se", "4d", 0, 0.5, 0.25]], "relaxed_in": "r²SCAN+rVV10", "starting_structure": "a calculated one from the Alexandria database", "slab": {"atoms": 24, "thickness_A": 18.3, "surface_cell": {"a": 6.1, "b": 6.1, "gamma": 90.0}}}, "ground_state": {"method": "r²SCAN+rVV10", "program": "dft", "energy_above_hull_meV_per_atom": 2, "magnetic_order": "none"}, "run_times": {"this_property": ["The learned potential PET-OMat, first guess at the structure, which DFT may not use (8 atoms): 7 s on 4 vCPUs (Intel Xeon).", "The learned potential PET-OMat, screening and relaxations of candidate slabs, 3 runs (at most 112 atoms): from 20 s (1 face) to 96 s (12 faces) on 16 vCPUs, summing to 2.8 min.", "r²SCAN+rVV10 relaxation in a fixed cell, 4 runs (cell with vacuum): from 30 s (24 atoms, 36 k-points, 5 steps) to 76 s (48 atoms, 18 k-points, 5 steps) on 16 vCPUs (AMD EPYC), summing to 3.1 min.", "r²SCAN+rVV10 single point, 8 runs: from 18 s (8 atoms, 972 k-points) to 84 s (8 atoms, 990 k-points) on 16 vCPUs (AMD EPYC), summing to 5.9 min.", "Together these used 3.2 vCPU-hours.", "These runs were for 4 cuts of its faces together."]}}